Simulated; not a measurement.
{"material": "amorphous SiO₂/largely crystalline HfO₂ with an oxide layer of 50% Ge and 50% Pm", "family": "dipole layers between amorphous silica and largely crystalline hafnia", "design": {"dopant": "Pm", "codopant": "Ge", "share": 50}, "added_cations_1e14_per_cm2": {"Ge": 3.63, "Pm": 3.63}, "method": "Learned potentials made this structure. NEP89 quenched the two films, and PET-MAD relaxed them, and then, with every mass set to 25 u, melted the middle of the stack at 5000 K, held it at 3200 K for 4.5 ps, cooled it to 1400 K in 9 ps and then to 100 K, and relaxed it. r²SCAN in our DFT code at 500 eV (PAW, Γ point, dipole correction) then relaxed it for up to 12 steps, towards 0.12 eV/Å. Atoms tagged 0 stayed where the potentials put them, and those tagged 2 moved as one body. The undoped stacks' and crystalline oxides' values were calculated beforehand in our DFT code, with the same PAW files. A threshold shift is the vacuum step of a blank, which is the same stack with a layer of HfO₂, less this stack's. The learned potential is poor for open 4f shells, so it melted La in place of Pm, and only the DFT relaxation tells the two apart. There Pm is trivalent, with its 4f electrons held in the core, so their levels are left out of the gap.", "check_against_measurements": "This method missed its check: for six elements, differences between mean shifts were 0.32 V off, where 0.25 was allowed and predicting no change gives 0.44. That supports a large change's direction, and not its size. The other quantities are unchecked. No measured shift was compared for Ge. No measured shift was compared for Pm.", "limits": "There is no silicon channel, gate metal or fixed charge, and the layer was put at the interface by hand. The potentials have no explicit long-range electrostatics. PET-MAD's energies favour large dipoles more than r²SCAN's do, so it probably exaggerates differences between layers. The slab's free faces can set its gap. The melt's height is fixed by an assumed volume for each oxide, which the added thickness mostly repeats.", "note": "This is one small glass. Its step scatters from glass to glass by 0.6 to 1.2 V, depending on the layer, so only the mean of many is a prediction. A state's shares are as our DFT code divides it among the atoms, and another division would give other shares.", "caution": "Some of these results are doubtful; see the notes after them.", "zero_of_the_shifts": "The blank only adds HfO₂ to HfO₂, which should shift nothing, yet its vacuum step lies 0.26 ± 0.05 V from that of the stack with no layer, for an unknown cause. So the zero of these shifts is unsure by about that much, and those from the blank were mostly more negative than the measured ones. This layer's mean shift is negative from the blank and positive from the stack with no layer, so the calculation doesn't show which way it moves a threshold.", "threshold_shift_of_all_cells_V": {"mean": -0.233, "standard_error": 0.072, "cells": 126, "mean_from_the_stack_with_no_layer": 0.036}, "r2SCAN": {"vacuum_step_hafnia_less_silica_eV": -2.965, "slab_gap_eV": 3.419, "highest_filled_state_shares": {"Si": 0.03, "O": 0.96, "Hf": 0.0, "Ge": 0.0, "Pm": 0.01}, "lowest_empty_state_shares": {"Si": 0.0, "O": 0.4, "Hf": 0.59, "Ge": 0.0, "Pm": 0.0}, "threshold_shift_V": 0.661, "largest_force_left_eV_per_angstrom": 0.114, "dopants": {"Ge": {"effective_coordination_number": 4.18, "oxygen_bond_angstrom": 1.773, "share_of_its_oxygens_on_Si": 0.56, "share_of_its_oxygens_on_Hf": 0.5}, "Pm": {"effective_coordination_number": 5.37, "oxygen_bond_angstrom": 2.358, "share_of_its_oxygens_on_Si": 0.62, "share_of_its_oxygens_on_Hf": 0.38}}, "Si_O_Si_bridges": 35, "oxygens_on_one_Si": 27, "O_O_bonds": 0}, "structure_from_the_learned_potentials": {"cell_angstrom": [10.5, 10.5, 29.0], "elements": "Si O Si Si Si O O Si O O Si O O O O O Si O Si O O O O Si O Si Si O O O O Si O O O Si Si Si O O O Si Si Si Si O Si O O O O O O Si O O Si O O O O O O O O O Si O O Si O O Hf Hf O O O O Hf O Hf O O O O O O O Hf O O O O Hf Hf O O O Hf Hf O O Hf Hf O O O Hf O O O O O O O Hf Hf O Hf O O O O O O O O Hf O Hf O Hf Hf O O Hf O Hf O Hf O Hf Hf O O Ge O O O O O Pm O Ge O O Ge O Pm Pm O O O Ge O Pm", "tags": "0001010000011000011101010110001101000011101101101010110000110100111010112122212111221112112122221221222122112211222122111122111212112112212211111111111111111111111111", "positions_angstrom": [[4.517, 4.554, 6.052], [3.075, 4.313, 6.746], [4.161, 9.939, 6.069], [6.739, 6.722, 10.764], [8.043, 7.101, 6.135], [4.271, 0.761, 10.104], [4.951, 3.144, 5.396], [3.866, 0.668, 8.55], [1.1, 3.578, 8.412], [8.564, 9.489, 8.501], [5.426, 1.963, 6.413], [7.494, 8.15, 10.544], [2.199, 2.856, 11.305], [9.339, 2.092, 8.14], [1.422, 2.11, 6.305], [8.844, 5.83, 5.538], [1.598, 0.598, 6.886], [6.405, 2.118, 15.619], [5.2, 1.94, 10.8], [5.81, 6.253, 9.518], [9.036, 8.365, 6.197], [8.344, 3.662, 12.656], [6.899, 2.22, 6.978], [0.814, 4.17, 15.669], [2.257, 0.732, 8.364], [9.014, 4.605, 11.556], [8.891, 8.842, 9.98], [7.51, 6.721, 7.633], [4.508, 1.939, 7.767], [8.569, 0.456, 6.244], [5.158, 1.878, 12.452], [3.255, 4.083, 11.035], [5.689, 4.797, 7.159], [8.926, 8.276, 15.114], [2.621, 10.382, 5.85], [6.006, 6.187, 7.931], [9.541, 4.578, 6.254], [8.461, 1.982, 6.759], [0.911, 7.454, 15.154], [10.446, 1.554, 12.091], [10.126, 7.849, 9.868], [9.264, 9.726, 7.034], [0.072, 10.263, 12.239], [3.695, 9.16, 19.329], [1.624, 3.633, 6.859], [4.544, 3.39, 10.36], [7.44, 9.103, 14.853], [5.227, 0.574, 5.598], [7.808, 5.574, 11.014], [0.638, 4.596, 5.995], [0.17, 8.659, 12.86], [5.017, 7.252, 7.211], [2.301, 9.469, 14.681], [2.538, 7.88, 14.773], [9.304, 4.631, 7.888], [4.519, 5.859, 5.061], [5.155, 7.275, 5.584], [0.322, 10.137, 7.078], [9.557, 7.357, 17.828], [5.628, 6.866, 12.001], [6.736, 7.377, 5.2], [3.834, 10.461, 20.289], [4.384, 8.617, 5.163], [4.37, 9.854, 7.709], [0.198, 5.274, 19.91], [9.592, 3.661, 10.303], [1.586, 1.645, 12.147], [8.979, 3.137, 5.737], [0.389, 9.798, 16.414], [10.008, 3.449, 8.773], [2.228, 1.788, 13.663], [2.659, 5.406, 10.439], [3.71, 2.848, 22.418], [0.531, 8.794, 18.222], [8.953, 1.437, 21.933], [3.712, 1.475, 23.893], [1.963, 3.966, 22.116], [1.656, 1.954, 18.243], [0.211, 2.851, 22.414], [4.11, 5.895, 19.231], [5.708, 0.957, 19.996], [0.304, 2.359, 20.358], [5.458, 1.437, 21.932], [3.708, 6.735, 23.864], [7.77, 5.623, 15.918], [5.318, 1.321, 17.991], [7.353, 10.478, 19.998], [1.965, 9.222, 22.104], [3.585, 2.632, 17.955], [7.39, 7.806, 20.267], [7.21, 4.296, 23.937], [5.212, 5.451, 14.538], [3.707, 4.293, 23.939], [0.213, 8.105, 22.385], [5.458, 5.444, 23.502], [8.959, 3.962, 22.122], [0.039, 4.842, 17.045], [3.716, 9.531, 23.923], [8.963, 0.181, 23.51], [1.816, 0.886, 19.924], [5.458, 3.963, 22.127], [0.212, 4.296, 23.931], [7.213, 8.102, 22.389], [3.483, 5.738, 17.16], [0.21, 6.735, 23.856], [5.456, 6.69, 21.91], [7.986, 1.295, 17.733], [9.029, 6.648, 19.772], [5.468, 9.22, 22.108], [1.962, 6.695, 21.906], [5.085, 8.757, 18.658], [3.076, 7.2, 13.338], [7.208, 1.477, 23.894], [0.214, 9.533, 23.923], [0.212, 1.476, 23.884], [8.797, 1.323, 19.69], [3.714, 8.103, 22.386], [7.208, 6.736, 23.865], [1.57, 0.908, 15.391], [1.887, 7.125, 18.072], [3.698, 2.406, 19.982], [3.281, 1.603, 16.163], [8.954, 6.692, 21.907], [7.217, 9.532, 23.928], [6.439, 7.832, 14.602], [5.572, 6.476, 17.201], [10.487, 10.466, 19.36], [1.962, 5.444, 23.495], [7.546, 10.156, 13.721], [7.208, 2.849, 22.42], [10.427, 0.192, 14.028], [9.651, 6.347, 15.919], [8.96, 5.443, 23.497], [0.286, 7.852, 20.163], [4.681, 4.025, 17.078], [5.465, 0.181, 23.512], [1.966, 1.439, 21.931], [0.458, 3.644, 18.737], [8.963, 9.22, 22.105], [1.966, 0.181, 23.509], [2.351, 4.47, 18.483], [2.07, 6.253, 19.833], [5.83, 6.926, 19.281], [3.321, 7.941, 20.316], [3.801, 4.55, 12.596], [6.242, 6.44, 15.588], [1.664, 0.021, 11.754], [3.498, 7.305, 15.892], [7.42, 5.61, 19.035], [6.866, 9.685, 16.285], [10.234, 5.535, 11.996], [7.897, 1.52, 12.263], [9.328, 10.026, 11.122], [6.63, 0.833, 16.757], [2.38, 9.723, 18.532], [9.072, 3.184, 18.7], [4.468, 6.121, 13.03], [7.033, 2.542, 20.207], [1.136, 6.958, 11.229], [4.436, 2.829, 14.374], [2.385, 4.591, 15.74], [6.722, 1.763, 10.391], [0.556, 2.593, 15.799], [0.064, 9.033, 14.672], [10.423, 5.028, 14.648], [7.166, 3.72, 17.644]]}, "structure_after_r2SCAN": {"cell_angstrom": [10.5, 10.5, 29.0], "elements": "Si O Si Si Si O O Si O O Si O O O O O Si O Si O O O O Si O Si Si O O O O Si O O O Si Si Si O O O Si Si Si Si O Si O O O O O O Si O O Si O O O O O O O O O Si O O Si O O Hf Hf O O O O Hf O Hf O O O O O O O Hf O O O O Hf Hf O O O Hf Hf O O Hf Hf O O O Hf O O O O O O O Hf Hf O Hf O O O O O O O O Hf O Hf O Hf Hf O O Hf O Hf O Hf O Hf Hf O O Ge O O O O O Pm O Ge O O Ge O Pm Pm O O O Ge O Pm", "tags": "0001010000011000011101010110001101000011101101101010110000110100111010112122212111221112112122221221222122112211222122111122111212112112212211111111111111111111111111", "positions_angstrom": [[4.517, 4.554, 6.052], [3.075, 4.313, 6.746], [4.161, 9.939, 6.069], [6.806, 6.606, 10.696], [8.043, 7.101, 6.135], [4.386, 0.689, 10.069], [4.951, 3.144, 5.396], [3.866, 0.668, 8.55], [1.1, 3.578, 8.412], [8.564, 9.489, 8.501], [5.426, 1.963, 6.413], [7.663, 7.973, 10.511], [2.281, 2.697, 11.121], [9.339, 2.092, 8.14], [1.422, 2.11, 6.305], [8.844, 5.83, 5.538], [1.598, 0.598, 6.886], [6.836, 1.702, 15.154], [5.428, 1.832, 10.646], [5.789, 6.235, 9.5], [9.036, 8.365, 6.197], [8.389, 3.452, 12.632], [6.899, 2.22, 6.978], [1.357, 3.759, 15.287], [2.257, 0.732, 8.364], [8.964, 4.505, 11.574], [9.006, 8.727, 9.896], [7.51, 6.721, 7.633], [4.508, 1.939, 7.767], [8.569, 0.456, 6.244], [5.526, 1.685, 12.286], [3.362, 3.898, 10.899], [5.689, 4.797, 7.159], [9.284, 7.923, 14.824], [2.621, 10.382, 5.85], [6.006, 6.187, 7.931], [9.541, 4.578, 6.254], [8.461, 1.982, 6.759], [1.273, 7.168, 14.857], [10.568, 1.405, 12.059], [10.256, 7.755, 9.728], [9.264, 9.726, 7.034], [0.266, 10.115, 12.099], [4.195, 8.494, 18.871], [1.624, 3.633, 6.859], [4.695, 3.262, 10.247], [7.807, 8.686, 14.437], [5.227, 0.574, 5.598], [7.699, 5.314, 10.932], [0.638, 4.596, 5.995], [0.457, 8.471, 12.626], [5.017, 7.252, 7.211], [2.781, 9.19, 14.45], [2.888, 7.592, 14.488], [9.304, 4.631, 7.888], [4.519, 5.859, 5.061], [5.155, 7.275, 5.584], [0.322, 10.137, 7.078], [10.007, 6.779, 17.331], [5.702, 6.776, 11.914], [6.736, 7.377, 5.2], [4.3, 9.798, 19.831], [4.384, 8.617, 5.163], [4.37, 9.854, 7.709], [0.695, 4.553, 19.318], [9.708, 3.674, 10.332], [1.718, 1.514, 12.028], [8.979, 3.137, 5.737], [0.795, 9.396, 16.153], [10.008, 3.449, 8.773], [2.447, 1.638, 13.518], [2.742, 5.269, 10.434], [4.232, 2.089, 21.892], [1.011, 8.13, 17.792], [9.475, 0.678, 21.407], [4.234, 0.717, 23.367], [2.485, 3.207, 21.59], [2.265, 1.216, 17.689], [0.733, 2.092, 21.888], [4.634, 5.256, 18.71], [6.256, 0.133, 19.474], [0.844, 1.717, 19.769], [5.98, 0.678, 21.406], [4.23, 5.977, 23.338], [8.23, 5.08, 15.381], [5.821, 0.752, 17.558], [7.949, 9.749, 19.356], [2.487, 8.464, 21.578], [4.168, 2.128, 17.578], [7.934, 7.068, 19.767], [7.732, 3.537, 23.411], [5.474, 5.089, 14.231], [4.229, 3.535, 23.413], [0.736, 7.347, 21.859], [5.98, 4.685, 22.976], [9.481, 3.204, 21.596], [0.538, 4.509, 16.574], [4.238, 8.773, 23.397], [9.485, -0.578, 22.984], [2.332, 0.206, 19.404], [5.98, 3.205, 21.6], [0.734, 3.537, 23.405], [7.735, 7.344, 21.863], [4.028, 5.261, 16.66], [0.732, 5.977, 23.33], [5.978, 5.932, 21.384], [8.468, 0.762, 17.126], [9.557, 5.886, 19.209], [5.99, 8.462, 21.581], [2.485, 5.937, 21.38], [5.672, 8.215, 18.329], [3.19, 6.884, 13.031], [7.73, 0.719, 23.368], [0.737, 8.774, 23.397], [0.734, 0.718, 23.358], [9.289, 0.7, 19.124], [4.236, 7.344, 21.86], [7.73, 5.977, 23.339], [2.064, 0.504, 15.221], [2.396, 6.454, 17.588], [4.174, 1.779, 19.579], [3.859, 1.206, 15.739], [9.476, 5.933, 21.381], [7.739, 8.774, 23.402], [6.955, 7.343, 14.095], [6.072, 6.083, 16.708], [11.012, 9.78, 18.94], [2.484, 4.685, 22.969], [7.98, 9.854, 13.426], [7.73, 2.091, 21.894], [10.796, -0.059, 13.903], [10.115, 5.877, 15.339], [9.482, 4.685, 22.971], [0.792, 7.121, 19.665], [5.287, 3.512, 16.638], [5.987, -0.577, 22.985], [2.488, 0.68, 21.405], [0.953, 2.925, 18.04], [9.485, 8.462, 21.579], [2.488, -0.577, 22.982], [2.867, 3.814, 17.962], [2.55, 5.526, 19.312], [6.37, 6.269, 18.77], [3.813, 7.245, 19.806], [3.937, 4.236, 12.467], [6.735, 5.975, 15.098], [1.818, -0.074, 11.565], [3.901, 6.932, 15.511], [7.913, 4.934, 18.422], [7.048, 9.177, 15.815], [9.981, 5.633, 12.111], [8.061, 1.325, 12.065], [9.479, 9.901, 11.032], [7.031, 0.348, 16.231], [2.892, 9.024, 18.042], [9.554, 2.596, 18.161], [4.592, 5.824, 12.787], [7.565, 1.752, 19.738], [1.086, 6.696, 11.113], [4.759, 2.597, 14.131], [2.939, 4.118, 15.29], [6.939, 1.649, 10.189], [1.036, 2.254, 15.799], [0.349, 8.759, 14.449], [11.028, 4.522, 14.164], [7.773, 3.152, 16.912]]}, "notes_on_the_results": {"known_limit": "Where our DFT code holds a lanthanide's 4f shell in the core, it uses pslibrary's PAW files with an added f projector. That projector was set by agreement with VASP, so a repeat in VASP isn't wholly independent. "}, "run_times": ["melt and quench of 2 cells with the learned potential PET-MAD, 64 runs (166 atoms): 2,229 to 7,440 s each on 4 vCPUs (AMD EPYC, Intel Xeon).", "r²SCAN relaxation in our DFT code, 127 runs (166 atoms): 146 to 2,264 s each on 16 vCPUs (AMD EPYC, Intel Xeon).", "HSE06 single point in our DFT code, 4 runs (166 atoms): 524 to 1,050 s each on 16 vCPUs (AMD EPYC, Intel Xeon)."]}